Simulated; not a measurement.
{"formula": "Rb2Pu2TiS6", "space_group": "C2/m", "property": "a calculation that gave no result", "of": {"calculation": "an absorption spectrum", "settings": {"gap": "HSE06", "wavelength": 589, "thickness": 500}}, "method": {"name": "an absorption spectrum, for the crystal as relaxed in r²SCAN+rVV10", "program": "dft"}, "notes": ["The remaining notes are on the crystal's structure and ground state.", "A partly filled 5f shell has several states in r²SCAN, and a calculation can end in one that is up to 0.1 eV per atom above the lowest, with another gap and another ranking of the magnetic orders.", "The ground state's two gaps alone don't show whether spin–orbit coupling has inverted the bands.", "r²SCAN+rVV10 can choose the wrong magnetic order, or give one to a crystal that really has none."], "caution": "The crystal's structure or ground state is in some doubt; see the notes after the results.", "structure": {"cell": {"a": 6.865, "b": 11.608, "c": 8.04, "beta": 107}, "sites": [["Rb", "4g", 0, 0.1725, 0], ["Pu", "4h", 0, 0.3331, 0.5], ["Ti", "2c", 0, 0, 0.5], ["S", "4i", 0.2356, 0, 0.3174], ["S", "8j", 0.217, 0.1512, 0.6855]], "relaxed_in": "r²SCAN+rVV10", "starting_structure": "a calculated one from the Alexandria database"}, "ground_state": {"method": "r²SCAN+rVV10", "program": "dft", "energy_above_hull_meV_per_atom": 59, "magnetic_order": "ferromagnetic", "kind_of_order_is_decided_in_this_method": false}, "notes_on_the_results": {"notes": ["The electrons settled in another state when the spectrum was calculated.", "The remaining notes are on the crystal's structure and ground state.", "The ground state's moments on plutonium are the spins alone, without the orbital moments that spin–orbit coupling brings. The real moments on plutonium, and their order, may be quite different, or they may vanish.", "The magnetic order is undecided, since the lowest states are too close to rank with confidence.", "In r²SCAN+rVV10, a gap as narrow as this crystal's is often half the real one, or less."]}, "run_times": {"this_calculation": ["r²SCAN+rVV10 single point with independent-particle optics (11 atoms, 288 k-points, 1 k-point for the optics, 44 empty bands, spin-polarised): 7.0 min on 16 vCPUs (Intel Xeon)."]}}